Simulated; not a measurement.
{"formula": "CuAlTeSe", "space_group": "Cc", "property": "point defect", "of": {"defect": "Mg on Cu's site"}, "method": {"name": "HSE06 supercell at one k-point, with the atoms held where r²SCAN left them after a search in PBEsol, and corrected for its size", "program": "VASP 6.6.1, with our DFT code for the band gap and the permittivities, and pydefect 0.10.1 for the correction"}, "notes": ["Charges from +1 to −1 were calculated, in a supercell of 48 atoms whose images lie 10.8 Å apart. There, at one mean-value k-point, away from Γ, VASP relaxed eleven defect structures with PBEsol, and then, with r²SCAN, the best at each charge that the defect held. A relaxation stops, often at its first step in the second functional, once it is predicted to gain under 4 meV more in the first or 8 meV in the second, and that gain is counted. One that runs out of steps may have up to 50 meV left. The size correction (after Kumagai and Oba) uses a static permittivity of 9.6 to 9.9 by axis.", "This Mg has its usual valence at a charge of +1, so at −1 the last electrons may be trapped on the host's atoms beside it, or lie in its own 3s shell. Only the nearest neighbours are listed, so longer bonds may be left out.", "The remaining notes are on the crystal's structure and ground state.", "r²SCAN puts Cu's and Ag's filled d levels too high, so such a compound's gap is typically 0.6 to 1.1 eV too narrow, and can close."], "caution": "Some of these results are doubtful; see the notes after them.", "values": {"host_band_gap_eV": 2.16, "stable_charges": null, "transition_levels": [{"charges": "+1/-1", "above_valence_band_eV": null, "below_conduction_band_eV": null}]}, "structure": {"cell": {"a": 8.228, "b": 8.225, "c": 7.037, "beta": 124.99}, "sites": [["Cu", "4a", 0, 0.1375, 0], ["Al", "4a", 0.0245, 0.3869, 0.499], ["Te", "4a", 0.1355, 0.1218, 0.7498], ["Se", "4a", 0.1385, 0.3758, 0.2491]], "relaxed_in": "r²SCAN", "starting_structure": "a calculated one from the Open Quantum Materials Database"}, "ground_state": {"method": "r²SCAN", "program": "our DFT code", "energy_above_hull_meV_per_atom": 16, "magnetic_order": "none"}, "notes_on_the_results": {"notes": ["VASP then ran HSE06 on three of the defect's structures and on the perfect cell, with the atoms held. Those are the states that were stable in r²SCAN or might become so, and the hybrid hasn't tested any other charge. The valence-band top is the perfect cell's highest level, moved by r²SCAN's step from its k-point to the true top, and the gap of 2.2 eV is HSE06's by our DFT code. These values leave out spin–orbit coupling, which narrows the ground state's gap by 0.05 eV.", "As the Fermi level rises through the gap, the defect's charge seems to go from +1 to −1. (+1/−1) isn't settled: at a charge of 0, the search for a trapped electron found only one that has at most a quarter of its orbital on any one atom, and whose depth this method can't give. Whatever that state's energy, the charges +1 and −1 cross 2.00 eV above the valence-band top and 0.16 eV below the conduction-band bottom, so the donor level is at least that deep. The charge of −1 may not be stable at all, since the state at a charge of 0 may lie lower.", "Counting from the valence-band top, the study from r²SCAN's energies, in the same gap, has (+1/−1) unsettled at 2.01 eV.", "At a charge of +1, it has 2 Se at 2.55 Å and 2 Te at 2.72 Å, where Cu had 2 Se at 2.44 Å and 2 Te at 2.57 Å. At a charge of −1, it has 2 Se at 2.55 to 2.62 Å, 2 Te at 2.72 to 3.01 Å and 2 Al at 2.92 to 3.06 Å, where Cu had 2 Se at 2.44 Å and 2 Te at 2.57 Å, and lies 0.7 Å off the site.", "These further numbers aren't settled. By HSE06's own states, at +1, 0 and −1, (+1/0) lies 0.05 eV inside the conduction band."], "on_the_method": {"known_error": "Twenty donors' levels were 0.13 eV from measured ones on average, but the eight deeper than 0.1 eV were 0.3 off and the worst 1.2."}}, "run_times": {"this_property": ["Our DFT code, r²SCAN single point (8 atoms, 60 k-points): 10 s on 4 vCPUs (Intel Xeon).", "Our DFT code, HSE06 single point with band energies (8 atoms, 60 k-points, bands at 3 k-points): 89 s on 16 vCPUs (Intel Xeon).", "Our DFT code, r²SCAN single point with band energies (8 atoms, 100 k-points, bands at 4 k-points): 20 s on 4 vCPUs (Intel Xeon).", "Our DFT code, r²SCAN DFPT Γ-point phonons, permittivity and Born charges with their ground state (8 atoms, 75 k-points, 320-point k-mesh for the density and further k-points of its own for the field's response): 83 s on 16 vCPUs (AMD EPYC).", "pydefect, finite-size charge corrections, 18 runs: 2 to 4 s each on 4 vCPUs, summing to 39 s.", "Its runs, timed or not, include those on the perfect crystal, and the semilocal search for the defect's structures."]}}